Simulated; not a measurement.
{"formula": "Ga3AlN4", "space_group": "Cm", "property": "core-level shift in X-ray photoemission", "of": {"line": "N 1s", "reference": "TiN, in space group 225"}, "method": {"name": "r²SCAN without spin–orbit coupling, with a core electron taken out of one atom in a supercell of 64 atoms, and the valence electrons relaxed (ΔSCF). Our own script subtracts the reference crystal's result", "program": "VASP 6.6.1, with our DFT code and pydefect 0.10.1 for a charged supercell's images", "known_error": "In our tests on 31 lines of mostly covalent crystals with a gap and no oxygen or halogen, it missed the measured shifts by 0.3 eV on average, usually too high, and by about 0.9 in diamond, AlN and ZnS, while in ionic oxides most shifts were about 1 eV too high."}, "notes": ["The hole leaves the supercell charged. The screening part includes a correction of +0.45 eV for its periodic images, with the electrons' permittivity of 5.0 to 5.2 that our DFT code gives in r²SCAN.", "Counted from the valence band's top, as the known error's measurements of such crystals are too, a shift tells as much of that top as of the atom's charge. Counted from the Fermi level, as most spectra are, the line would lie higher by up to that top's real distance from the conduction band. The top is r²SCAN's, whose error differs between kinds of state, so a small shift between two crystals with unlike tops may be the functional's.", "The sites of N are numbered as the structure lists them, and a value without a site is the mean over its atoms.", "A positive shift is a higher binding energy than the reference's. The initial-state part is from the level's depth in the ground state, and the screening part is positive where the hole is screened less well than in the reference. Satellites, vibrations and surfaces are left out.", "The level's depth is from the crystal's own cell, and the screening part from two runs of the supercell with the same settings, with the hole and without. There the hole's atom is a species of its own, and the others may have softer PAW files.", "The reference was calculated at its measured structure.", "The remaining notes are on the crystal's structure and ground state.", "The gap in r²SCAN is typically 20 to 30% too narrow, by our tests."], "structure": {"cell": {"a": 11.647, "b": 3.164, "c": 5.477, "beta": 118.05}, "sites": [["Ga", "2a", 0, 0, 0], ["Ga", "2a", 0.2487, 0, 0.5817], ["Ga", "2a", 0.498, 0, 0.4964], ["Al", "2a", 0.7482, 0, 0.0808], ["N", "2a", 0.1908, 0, 0.1837], ["N", "2a", 0.4379, 0, 0.7712], ["N", "2a", 0.6879, 0, 0.6937], ["N", "2a", 0.9332, 0, 0.2651]], "relaxed_in": "r²SCAN", "starting_structure": "an ordered model of a disordered alloy, made by putting other elements into a structure from the Materials Project or the Crystallography Open Database and relaxing it with the learned potential PET-OMat"}, "values": {"binding_energy_from_the_valence_band_top_eV": 395.47, "binding_energy_shift_eV": -1.7, "initial_state_part_eV": -2.76, "screening_part_eV": 1.06, "binding_energy_from_the_valence_band_top_by_site_eV": {"N1": 395.45, "N2": 395.49, "N3": 395.47, "N4": 395.47}, "binding_energy_shift_by_site_eV": {"N1": -1.72, "N2": -1.68, "N3": -1.7, "N4": -1.7}, "initial_state_part_by_site_eV": {"N1": -2.89, "N2": -2.62, "N3": -2.75, "N4": -2.77}, "screening_part_by_site_eV": {"N1": 1.18, "N2": 0.95, "N3": 1.06, "N4": 1.06}, "counted_from": "the valence band's top", "reference_counted_from": "the Fermi level"}, "ground_state": {"method": "r²SCAN", "program": "our DFT code", "energy_above_hull_meV_per_atom": 4, "magnetic_order": "none"}, "run_times": {"this_property": ["Our DFT code, r²SCAN DFPT permittivity and Born charges with their ground state (8 atoms, 243 k-points, further k-points of its own for the field's response): 14 s on 16 vCPUs (AMD EPYC).", "pydefect, image-charge correction: 2 s on 4 vCPUs (AMD EPYC).", "Its runs, timed or not, include those on its reference."]}}